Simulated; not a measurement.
{"formula": "Ba2BiSbO6", "space_group": "Fm-3m", "property": "quasiparticle band gap", "method": {"name": "G₀W₀ from r²SCAN, without phonons or spin–orbit coupling, but for the values that name the coupling", "program": "dft", "known_error": "In our tests on nine simple compounds of Tl, Pb or Bi, G₀W₀ from r²SCAN was 0.3 eV too wide on average with spin–orbit coupling."}, "notes": ["For the gap with spin–orbit coupling, each band edge is moved as the coupling moves it in r²SCAN.", "Excitons absorb light below this gap: by some tens of meV in a covalent semiconductor, by up to several tenths of an eV in an oxide, and by 1 to 4 eV where molecular ions or separate groups, such as NO₂⁻ or VO₄³⁻, hold them.", "The DFT code gives the quasiparticle levels, and our own scripts extrapolate them in plane waves and k-points and interpolate them onto a denser mesh of k-points.", "Coordinates of k are in the reciprocal axes of the conventional cell.", "The remaining notes are on the crystal's structure and ground state.", "A measured crystal that otherwise matches it is reported with a distortion to a lower symmetry, which the calculated one lacks.", "A real form can lie above another if it is made at high pressure or temperature. DFT can also misrank two forms, as r²SCAN puts rutile above anatase, and hcp Co above bcc."], "caution": "The crystal's structure or ground state is in some doubt; see the notes after the results.", "values": {"band_gap_eV": 3.15, "gap_type": "indirect", "valence_top_at": "X", "conduction_bottom_at": "L", "least_direct_gap_eV": 4.47, "least_direct_gap_at": "near k = (0.62, 0.44, 0.44)", "numerical_error_eV": 0.09, "quasiparticle_weight_at_valence_top": 0.78, "quasiparticle_weight_at_conduction_bottom": 0.82, "gap_between_the_same_states_in_r²SCAN_eV": 2.21, "gap_between_the_same_states_with_bare_exchange_eV": 8.7, "band_gap_with_spin_orbit_eV": 2.89, "least_direct_gap_with_spin_orbit_eV": 4.2}, "structure": {"cell": {"a": 8.578}, "sites": [["Ba", "8c", 0.25, 0.25, 0.25], ["Bi", "4a", 0, 0, 0], ["Sb", "4b", 0.5, 0.5, 0.5], ["O", "24e", 0.2678, 0, 0]], "relaxed_in": "r²SCAN", "starting_structure": "a calculated one from the Materials Project"}, "ground_state": {"method": "r²SCAN", "program": "dft", "energy_above_hull_meV_per_atom": 7, "band_gap_eV": 2.21, "band_gap_with_spin_orbit_eV": 1.94, "magnetic_order": "none"}, "notes_on_the_results": {"notes": ["On 64 k-points, with the screening and the empty bands cut off at 100 eV, G₀W₀'s gap is an unconverged 2.88 eV. Extrapolating the mesh, from 16 and 64 points, changes that by −0.02 eV. Extrapolating the basis, by runs with harder PAW files and cutoffs of up to 260 eV on a coarser mesh, and by a remainder that is fitted to higher cutoffs in small cells, changes it by +0.29 eV. The numerical error is about ±0.09 eV, mostly from the basis.", "The remaining notes are on the crystal's structure and ground state.", "The crystal lies 7 meV per atom above another structure of this formula, a measured one (COD 2100574) in space group R-3."]}, "run_times": {"this_property": ["G₀W₀@r²SCAN quasiparticle energies with their ground state, 6 runs (10 atoms): from 6 s (4 k-points, 401 bands, 100 eV screening cutoff) to 33 s (4 k-points, 810 bands, 165 eV screening cutoff) on 4 vCPUs (Intel Xeon), summing to 1.7 min.", "r²SCAN single point with band energies, 2 runs (10 atoms, 4×4×4 k-mesh): 5 s (bands at 4 k-points) and 7 s (bands at 1 k-point) on 4 vCPUs (Intel Xeon).", "r²SCAN+SOC single point with band energies (10 atoms, 4×4×4 k-mesh, with a search for the band edges over many further k-points): 13 s on 16 vCPUs (Intel Xeon).", "Together these used 11 vCPU-minutes."]}}